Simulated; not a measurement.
{"formula": "YRh2", "space_group": "Fd-3m", "property": "relaxed structure and ground state", "method": {"name": "vdW-DF3-opt2", "program": "VASP 6.6.1", "in_general": "The crystal is relaxed with density functional theory in VASP, a plane-wave PAW code, using vdW-DF3-opt2, a nonlocal van der Waals functional, with spin. DFT starts from a learned potential's guess (PET-MAD or PET-OMat) where that lies near the starting structure, and from the starting structure too where the guess goes far. A few collinear magnetic orders are tried wherever a moment survives, and the relaxation keeps the starting symmetry unless such an order lowers it. All this is at 0 K, for perfectly ordered crystals, without zero-point energy, spin–orbit coupling or a Hubbard U. VASP gives the energies, forces and stresses, and our own optimiser moves the atoms and the cell, with the stress corrected for the finite cutoff."}, "values": {"volume_Å3_per_atom": 17.48, "density_g_per_cm3": 9.33, "formation_energy_eV_per_atom": -0.754, "band_gap_eV": 0.0, "magnetic_order": "none"}, "structure": {"origin_choice": 2, "cell": {"a": 7.486}, "sites": [["Y", "8a", 0.125, 0.125, 0.125], ["Rh", "16d", 0.5, 0.5, 0.5]], "relaxed_in": "vdW-DF3-opt2", "starting_structure": "a measured one from the Crystallography Open Database", "before_relaxation": {"space_group": "Fd-3m", "origin_choice": 2, "cell": {"a": 7.488}, "sites": [["Y", "8a", 0.125, 0.125, 0.125], ["Rh", "16d", 0.5, 0.5, 0.5]]}}, "measured": ["Measured at an unlisted temperature: a = 7.488 Å (Transactions of the American Society for Metals 53, 479, 1961; COD 1537870). The relaxed volume is 0.1% smaller."], "notes_on_the_results": {"notes": ["Relaxed YRh₂: space group Fd-3m, 6 atoms in the primitive cell, 17.48 Å³ per atom, 9.33 g/cm³", "Neighbours: Y has 12 Rh at 3.10 Å and 4 Y at 3.24 Å. Rh has 6 Rh at 2.65 Å and 6 Y at 3.10 Å [icosahedron].", "Formation energy: −0.754 eV per atom, from hcp Y (space group P6_3/mmc) and fcc Rh (space group Fm-3m).", "Magnetism: no moments. No lower state came from starting with parallel spins.", "Band gap (vdW-DF3-opt2): none, so it is a metal. The density of states at the Fermi level, averaged over about 0.1 eV, is 0.50 per eV per atom."]}, "run_times": {"this_calculation": ["VASP, vdW-DF3-opt2 single point, 4 runs (6 atoms): from 18 s (6×6×6 k-mesh, light settings) to 70 s (6×6×6 k-mesh, spin-polarised, light settings) on 16 vCPUs, summing to 3.3 min.", "The learned potential PET-OMat, finite-difference Hessian to precondition DFT's relaxation (6 atoms): 10 s on 4 vCPUs (AMD EPYC).", "VASP, vdW-DF3-opt2 relaxation (6 atoms, 6×6×6 k-mesh, 3 steps): 1.8 min on 16 vCPUs (AMD EPYC).", "VASP, vdW-DF3-opt2 single point with band energies (6 atoms, 432 k-points, bands at 45 k-points): 79 s on 16 vCPUs (AMD EPYC).", "Together these used 1.7 vCPU-hours."]}}